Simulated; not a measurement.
{"material": "P6/mmm ThNi₂(10-11) on Fm-3m HoAs(100)", "family": "joints between two conductors", "design": {"substrate": "HoAs", "film": "ThNi2", "fit": 1}, "method": "One abrupt interface between two stoichiometric slabs in vacuum, at 0 K, with the film strained to the substrate. Indices are on the axes of each space group's standard setting. Each crystal was relaxed beforehand in r²SCAN+rVV10 in VASP. The learned potential PET-MAD ranked its faces and endings, and with D3 chose the arrangement, and but for magnetic metals and some other magnets set the film's thinning and inner displacements and each slab's far face, which DFT holds as they are. r²SCAN+rVV10 in our DFT code (PAW, 480 eV, dipole correction) relaxed up to 6 Å on each side of the interface, and the same atoms of each slab alone, for up to three pairs of endings. The values are those of the pair with the highest work of separation less the cost of its two cuts, which is the potential's less what the bare slabs gain in DFT.", "check_against_measurements": {"summary": "The works were compared with published values for 30 pairs. The 6 pairs of solid elements, whose values rest on estimated surface energies, were 0.27 J/m² off (root mean square), but the 24 of a metal on a carbide, nitride or boride, mostly measured as liquid drops and then raised by 28% (the median by which the solid metals' calculated surface energies exceed their liquids' measured surface tensions), were 1.3 J/m² too high on average, and their differences hardly beat predicting none (1.15 against 1.26 J/m²). The work functions of 41 faces, nearly all of elements, were 0.31 eV off, and 0.11 eV too low on average. Works between other compounds, and the distance, are unchecked. About a fifth of the library was added after this comparison: most of its magnets, ordered alloys and semimetals, every crystal of over 24 atoms, and those with Pr, Nd or a noble gas.", "properties": {"work of separation": {"bar": "missed, with an error in a change of 1.18 J/m², against a bar of 0.45 and 1.44 for predicting no change", "least_change_taken_as_resolved": "1.45 J/m²"}, "contact potential": {"bar": "missed, with an error in a change of 0.41 eV, against a bar of 0.30 and 0.82 for predicting no change", "least_change_taken_as_resolved": "0.45 eV"}}}, "known_limit": "Where our DFT code holds a lanthanide's 4f shell in the core, it uses pslibrary's PAW files with an added f projector. That projector was set by agreement with VASP, so a repeat in VASP isn't wholly independent.", "warnings": ["The 4f electrons of Ho are held in the core, as for a trivalent atom, by pslibrary's PAW files with an added f projector that was set by agreement with VASP.", "Nothing tests how far the two crystals would react in time, or whether this interface could be grown. Other faces, endings or oxygen contents can give very different values."], "caution": "Some of these results are doubtful; see the notes after them.", "substrate": {"formula": "HoAs", "space_group": "Fm-3m", "lattice_lengths_A": [5.763, 5.763, 5.763], "face": "(100)", "cells_in_the_ending": 1, "outer_planes_before_relaxing": "HoAs, HoAs at 2.9 Å", "on_the_relaxed_bare_face": "each element's outermost atom lies at a depth of 0.0 Å for As and 0.2 Å for Ho", "bare_work_function_eV": 4.03}, "film": {"formula": "ThNi2", "space_group": "P6/mmm", "lattice_lengths_A": [4.066, 4.066, 3.759], "face": "(10-11)", "cells_in_the_ending": 1, "outer_planes_before_relaxing": "Ni, Th at 0.4 Å, Ni at 0.9 Å, Ni at 2.6 Å", "on_the_relaxed_bare_face": "each element's outermost atom lies at a depth of 0.0 Å for Ni and 0.0 Å for Th", "note": "The lattice lengths are the unstrained crystal's, and the bare levels the strained film's.", "bare_work_function_eV": 3.39}, "fit": "4 cells of ThNi₂(10-11) on 5 of HoAs(100), with [1-210] along [011], in 83.0 Å² and 100 atoms; the film is strained by +0.2% and −1.1% in the plane and +0.6% along its normal", "values": {"work_of_separation_J_per_m2": 1.76, "shortest_distance_across_A": 2.39, "contact_potential_eV": -0.64}, "standard_errors": {}, "definitions": {"work_of_separation_J_per_m2": "The energy to part the interface into two relaxed slabs, with the film still strained.", "shortest_distance_across_A": "The shortest distance between an atom of the substrate and one of the film.", "contact_potential_eV": "The film's work function less the substrate's, on the bare faces that join."}, "search": ["the learned potential PET-MAD, with D3's dispersion, relaxed 32 placings, and has a work of separation of 1.67 J/m² for this one", "HoAs ends, before relaxing and in one cell of its face, in HoAs, HoAs at 2.9 Å", "ThNi₂ ends, before relaxing and in one cell of its face, in Ni, Th at 0.4 Å, Ni at 0.9 Å, Ni at 2.6 Å", "the potential has no spin, and was given Y in place of Ho"], "other_endings": [], "bonding": "shortest distance across 2.39 Å (Ni–As, the film's atom first); contacts within 1.17 times their covalent radii and 0.7 Å of both atoms' shortest: Ni–As 7.2 per nm² at 2.39–2.60 Å, Ni–Ho 10.8 per nm² at 2.83–3.57 Å, Th–As 1.2 per nm² at 2.93 Å, Th–Ho 2.4 per nm² at 3.28–3.35 Å", "structure": {"cell_A": [[4.075, 0.0, 0.0], [0.0, 20.377, 0.0], [0.0, 0.0, 35.84]], "symbols": "Ho As Ho As Ho As Ho As Ho As Ho As Ho As Ho As Ho As Ho As Ho As Ho As Ho As Ho As Ho As Ho As Ho As Ho As Ho As Ho As Ni Th Ni Ni Th Ni Ni Th Ni Ni Th Ni Ni Th Ni Ni Th Ni Ni Th Ni Ni Th Ni Ni Th Ni Ni Th Ni Ni Th Ni Ni Th Ni Ni Th Ni Ni Th Ni Ni Th Ni Ni Th Ni Ni Th Ni Ni Th Ni Ni Th Ni Ni Th Ni", "substrate_atoms": 40, "positions_from_the_learned_potential_A": [[2.04, 2.04, 7.2], [4.07, 0.01, 7.06], [4.07, 0.0, 10.01], [2.04, 2.04, 10.04], [2.04, 2.04, 12.96], [0.0, 0.02, 12.98], [0.0, 0.02, 15.92], [2.04, 2.19, 16.18], [2.04, 6.12, 7.2], [4.07, 4.08, 7.06], [4.07, 4.08, 10.01], [2.04, 6.12, 10.04], [2.04, 6.12, 12.88], [0.0, 4.08, 12.9], [0.01, 4.27, 15.69], [2.04, 6.23, 15.85], [2.04, 10.19, 7.2], [4.07, 8.16, 7.06], [4.07, 8.15, 10.01], [2.04, 10.19, 10.04], [2.04, 10.19, 12.88], [4.07, 8.18, 12.84], [0.0, 8.15, 15.61], [2.04, 10.12, 16.25], [2.04, 14.27, 7.2], [4.07, 12.23, 7.06], [4.07, 12.23, 10.01], [2.04, 14.27, 10.04], [2.04, 14.27, 12.94], [0.0, 12.21, 12.87], [0.01, 12.08, 15.63], [2.04, 14.07, 16.03], [2.04, 18.35, 7.2], [4.07, 16.31, 7.06], [4.07, 16.31, 10.01], [2.04, 18.34, 10.04], [2.04, 18.33, 12.93], [0.0, 16.28, 12.98], [0.0, 16.22, 15.93], [2.04, 18.3, 15.75], [4.07, 15.79, 28.78], [2.04, 17.74, 28.74], [2.03, 14.71, 28.37], [0.01, 18.06, 26.78], [4.07, 15.16, 26.12], [2.05, 17.37, 25.79], [2.03, 15.78, 24.07], [4.07, 17.94, 23.64], [4.07, 14.99, 23.21], [4.07, 13.32, 21.51], [2.03, 15.53, 21.15], [4.06, 17.69, 20.7], [0.01, 16.14, 18.96], [2.03, 18.3, 18.7], [2.05, 15.37, 18.05], [4.07, 5.61, 28.78], [2.04, 7.55, 28.74], [2.03, 4.52, 28.37], [0.01, 7.87, 26.78], [4.07, 4.97, 26.12], [2.05, 7.18, 25.79], [2.03, 5.6, 24.07], [4.07, 7.75, 23.64], [4.07, 4.8, 23.21], [0.01, 3.13, 21.53], [2.04, 5.25, 21.05], [0.0, 7.37, 20.62], [0.02, 5.71, 18.88], [2.04, 7.95, 18.64], [2.06, 4.95, 17.87], [2.03, 0.51, 28.78], [4.07, 2.45, 28.74], [4.07, 19.81, 28.37], [2.05, 2.78, 26.78], [2.04, 20.25, 26.12], [0.01, 2.08, 25.79], [4.07, 0.5, 24.07], [2.03, 2.65, 23.64], [2.03, 20.09, 23.21], [2.03, 18.38, 21.63], [4.07, 0.25, 21.25], [2.05, 2.12, 20.54], [2.02, 0.92, 18.25], [0.0, 2.87, 18.72], [4.06, 20.18, 18.71], [2.03, 10.7, 28.78], [4.07, 12.64, 28.74], [4.07, 9.62, 28.37], [2.05, 12.97, 26.78], [2.04, 10.06, 26.12], [0.01, 12.27, 25.79], [4.07, 10.69, 24.07], [2.03, 12.84, 23.64], [2.03, 9.9, 23.21], [2.04, 8.26, 21.51], [4.07, 10.4, 20.93], [2.04, 12.42, 20.54], [2.05, 11.03, 18.58], [4.07, 13.36, 18.74], [0.01, 10.06, 17.72]], "relaxed_positions_A": [[2.04, 2.04, 7.2], [4.07, 0.01, 7.06], [4.07, 0.0, 10.01], [2.04, 2.04, 10.04], [2.04, 2.03, 12.93], [-0.0, 0.01, 12.94], [-0.0, 0.02, 15.81], [2.04, 2.17, 16.03], [2.04, 6.12, 7.2], [4.07, 4.08, 7.06], [4.07, 4.08, 10.01], [2.04, 6.12, 10.04], [2.04, 6.11, 12.86], [-0.0, 4.08, 12.87], [-0.0, 4.26, 15.63], [2.04, 6.21, 15.8], [2.04, 10.19, 7.2], [4.07, 8.16, 7.06], [4.07, 8.15, 10.01], [2.04, 10.19, 10.04], [2.04, 10.18, 12.86], [4.07, 8.16, 12.82], [-0.0, 8.13, 15.55], [2.04, 10.11, 16.09], [2.04, 14.27, 7.2], [4.07, 12.23, 7.06], [4.07, 12.23, 10.01], [2.04, 14.27, 10.04], [2.04, 14.27, 12.92], [-0.0, 12.21, 12.86], [0.0, 12.07, 15.59], [2.04, 14.08, 15.98], [2.04, 18.35, 7.2], [4.07, 16.31, 7.06], [4.07, 16.31, 10.01], [2.04, 18.34, 10.04], [2.04, 18.33, 12.9], [-0.0, 16.28, 12.95], [-0.0, 16.22, 15.85], [2.04, 18.31, 15.74], [4.08, 15.76, 28.77], [2.05, 17.7, 28.73], [2.04, 14.68, 28.36], [0.02, 18.02, 26.77], [4.09, 15.12, 26.11], [2.06, 17.33, 25.78], [2.04, 15.75, 24.06], [4.08, 17.9, 23.63], [4.08, 14.96, 23.2], [4.07, 13.29, 21.5], [2.04, 15.49, 21.07], [4.07, 17.67, 20.74], [0.0, 16.19, 18.92], [2.03, 18.36, 18.67], [2.04, 15.39, 18.0], [4.08, 5.57, 28.77], [2.05, 7.51, 28.73], [2.04, 4.49, 28.36], [0.02, 7.84, 26.77], [4.09, 4.93, 26.11], [2.06, 7.14, 25.78], [2.04, 5.56, 24.06], [4.08, 7.71, 23.63], [4.08, 4.77, 23.2], [0.0, 3.09, 21.49], [2.04, 5.24, 20.99], [-0.0, 7.42, 20.62], [0.0, 5.8, 18.85], [2.04, 7.99, 18.56], [2.04, 4.95, 17.86], [2.04, 0.47, 28.77], [4.09, 2.42, 28.73], [4.08, 19.77, 28.36], [2.06, 2.74, 26.77], [2.05, 20.21, 26.11], [0.02, 2.05, 25.78], [4.08, 0.46, 24.06], [2.04, 2.62, 23.63], [2.04, 20.05, 23.2], [2.03, 18.39, 21.61], [4.08, 0.29, 21.23], [2.04, 2.05, 20.36], [2.03, 0.95, 18.09], [0.0, 2.94, 18.64], [4.06, 20.3, 18.68], [2.04, 10.66, 28.77], [4.09, 12.61, 28.73], [4.08, 9.58, 28.36], [2.06, 12.93, 26.77], [2.05, 10.03, 26.11], [0.02, 12.23, 25.78], [4.08, 10.65, 24.06], [2.04, 12.8, 23.63], [2.04, 9.86, 23.2], [2.04, 8.28, 21.5], [4.07, 10.42, 20.85], [2.04, 12.39, 20.43], [2.04, 11.05, 18.42], [4.07, 13.4, 18.67], [0.0, 9.97, 17.7]], "largest_force_eV_per_A": 0.053}, "notes_on_the_results": {"warnings": ["HoAs has few states at its Fermi level, which its faces, strain or doping can therefore move, and it's calculated without spin–orbit coupling."]}, "run_times": ["structure search with the learned potential PET-MAD and D3 (100 atoms): 125 s on 16 vCPUs (AMD EPYC).", "r²SCAN+rVV10 relaxation of a slab in our DFT code, 3 runs (40 to 100 atoms): 85 to 441 s each on 16 vCPUs (AMD EPYC, Intel Xeon).", "r²SCAN+rVV10 single point of a slab in our DFT code (100 atoms): 833 s on 60 vCPUs (Intel Xeon).", "r²SCAN+rVV10 single point of a slab in our DFT code, 2 runs (40 to 60 atoms): 252 to 503 s each on 16 vCPUs (Intel Xeon)."]}